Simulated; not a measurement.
{"formula": "CsNaSnBr4", "space_group": "P2_1/m", "property": "orbital make-up of the electronic states", "method": {"name": "r²SCAN+rVV10, with Löwdin's projections of the states", "program": "our DFT code", "known_error": "In our tests on 61 crystals, our DFT code and VASP agreed within 0.05 eV on a centre and 1 point on a share nine times in ten, but another choice of orbitals often changes a share by 10 to 60% of itself, and typically moves a centre by 0.1 eV, or by 0.3 for an early metal's d and 0.7 for a metal's p."}, "notes": ["Our DFT code projects the states on free atoms' orbitals, made orthogonal by Löwdin's method, and our own script averages over energy, so counts and shares are approximate.", "A shell's centre is the mean energy of the middle 80% of its filled states, over all its element's atoms, and its marks are the means around their 10% and 90% points. Its count includes its share of the bonds, so a formally empty shell has one too.", "Energies are from the valence-band top, and states are counted down to −17 eV. A shell may have gaps between its marks, so its centre is a mean and needn't be a level. Weight in a distant band can pull a mark far out, and the centre too.", "The shares of the highest filled and the lowest empty state are means over any states that are degenerate with them. Those within 0.3 eV can differ, since a flatter band nearby can outweigh that state.", "The rest of the states lies in shells that aren't named, such as most elements' outer s, or in no orbital, as between the atoms. Most metals' empty p shells aren't projected on, so their neighbours' counts and shares take in part of that weight.", "The empty d shell of Cs isn't projected on, so the other atoms' shares take in part of that weight.", "These states are calculated without spin–orbit coupling, which would split Br 4p, Cs 5p and Sn 5p.", "The remaining notes are on the crystal's structure and ground state.", "The gap of a halide in r²SCAN+rVV10 is typically 25 to 35% too narrow, by our tests."], "caution": "The crystal's structure or ground state is in some doubt; see the notes after the results.", "structure": {"cell": {"a": 7.448, "b": 7.256, "c": 9.264, "beta": 96.89}, "sites": [["Cs", "2e", 0.1914, 0.25, 0.0553], ["Na", "2e", 0.372, 0.25, 0.664], ["Sn", "2e", 0.8347, 0.25, 0.5903], ["Br", "2e", 0.4439, 0.25, 0.3855], ["Br", "2e", 0.6899, 0.25, 0.8664], ["Br", "4f", 0.0916, -0.0051, 0.7081]], "relaxed_in": "r²SCAN+rVV10", "starting_structure": "a calculated one from the Alexandria database"}, "values": {"filled_shells": {"Cs 5p": {"electrons_per_atom": 6.0, "centre_eV": -7.4, "lower_mark_eV": -7.5, "upper_mark_eV": -7.3}, "Sn 5s": {"electrons_per_atom": 1.9, "centre_eV": -4.85, "lower_mark_eV": -6.8, "upper_mark_eV": -0.2}, "Sn 5p": {"electrons_per_atom": 1.5, "centre_eV": null, "lower_mark_eV": null, "upper_mark_eV": -1.6}, "Br 4p": {"electrons_per_atom": 5.6, "centre_eV": -1.78, "lower_mark_eV": -3.2, "upper_mark_eV": -0.6}}, "shares_within_0.3_eV_of_the_valence_band_top_percent": {"Br 4p": 75, "Sn 5s": 21, "Sn 5p": 2, "the rest": 2}, "shares_within_0.3_eV_of_the_conduction_band_bottom_percent": {"Sn 5p": 70, "Br 4p": 16, "the rest": 13}, "shares_of_the_highest_filled_state_percent": {"Br 4p": 77, "Sn 5s": 20, "Sn 5p": 2, "the rest": 2}, "shares_of_the_lowest_empty_state_percent": {"Sn 5p": 67, "Br 4p": 15, "the rest": 18}}, "ground_state": {"method": "r²SCAN+rVV10", "program": "our DFT code", "energy_above_hull_meV_per_atom": 94, "magnetic_order": "none"}, "notes_on_the_results": {"notes": ["Part of Sn 5p lies far down, among the s bands, which pull its lower mark down to −12.9 eV, and can pull its centre too, which comes out at −3.59 eV, so neither is given as a value.", "The highest energy at which Cs 5p holds most of the states is −7.26 eV, and the next band begins 0.80 eV above that.", "The remaining notes are on the crystal's structure and ground state.", "The crystal's relaxation moved far from the starting structure."]}, "run_times": {"this_property": ["Our DFT code, r²SCAN+rVV10 single point with density of states (14 atoms, 48 k-points, 384-point k-mesh for the density of states): 53 s on 16 vCPUs (Intel Xeon)."]}}